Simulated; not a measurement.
{"formula": "C17H8AgF3N2O3S", "space_group": "P-1", "property": "orbital make-up of the electronic states", "method": {"name": "r²SCAN+rVV10, with Löwdin's projections of the states", "program": "our DFT code", "known_error": "In our tests on 61 crystals, our DFT code and VASP agreed within 0.05 eV on a centre and 1 point on a share nine times in ten, but another choice of orbitals often changes a share by 10 to 60% of itself, and typically moves a centre by 0.1 eV, or by 0.3 for an early metal's d and 0.7 for a metal's p."}, "notes": ["Our DFT code projects the states on free atoms' orbitals, made orthogonal by Löwdin's method, and our own script averages over energy, so counts and shares are approximate.", "A shell's centre is the mean energy of the middle 80% of its filled states, over all its element's atoms, and its marks are the means around their 10% and 90% points. Its count includes its share of the bonds, so a formally empty shell has one too.", "Energies are from the valence-band top, and states are counted down to −12 eV. A shell may have gaps between its marks, so its centre is a mean and needn't be a level. Weight in a distant band can pull a mark far out, and the centre too.", "The shares of the highest filled and the lowest empty state are means over any states that are degenerate with them. Those within 0.3 eV can differ, since a flatter band nearby can outweigh that state.", "The rest of the states lies in shells that aren't named, such as most elements' outer s, or in no orbital, as between the atoms. Most metals' empty p shells aren't projected on, so their neighbours' counts and shares take in part of that weight.", "The remaining notes are on the crystal's structure and ground state.", "r²SCAN+rVV10 puts Cu's and Ag's filled d levels too high, so such a compound's gap is typically 0.6 to 1.1 eV too narrow, and can close."], "caution": "Some of these results are doubtful; see the notes after them.", "values": {"filled_shells": {"Ag 4d": {"electrons_per_atom": 9.8, "centre_eV": -1.62, "lower_mark_eV": -4.1, "upper_mark_eV": -0.6}, "C 2p": {"electrons_per_atom": 2.7, "centre_eV": -5.08, "lower_mark_eV": -10.3, "upper_mark_eV": -1.2}, "O 2p": {"electrons_per_atom": 4.9, "centre_eV": -3.48, "lower_mark_eV": -7.0, "upper_mark_eV": -1.2}, "N 2p": {"electrons_per_atom": 3.6, "centre_eV": -4.55, "lower_mark_eV": -6.8, "upper_mark_eV": -2.0}, "H 1s": {"electrons_per_atom": 0.7, "centre_eV": -5.94, "lower_mark_eV": -10.3, "upper_mark_eV": -3.5}, "S 3p": {"electrons_per_atom": 1.4, "centre_eV": -6.69, "lower_mark_eV": -10.4, "upper_mark_eV": -4.8}, "F 2p": {"electrons_per_atom": 5.1, "centre_eV": -6.52, "lower_mark_eV": -10.0, "upper_mark_eV": -4.6}}, "shares_within_0.3_eV_of_the_valence_band_top_percent": {"C 2p": 95, "N 2p": 3, "Ag 4d": 1, "the rest": 1}, "shares_within_0.3_eV_of_the_conduction_band_bottom_percent": {"C 2p": 86, "N 2p": 10, "the rest": 3}, "shares_of_the_highest_filled_state_percent": {"C 2p": 95, "N 2p": 3, "Ag 4d": 1}, "shares_of_the_lowest_empty_state_percent": {"C 2p": 91, "N 2p": 6, "the rest": 3}}, "structure": {"cell": {"a": 8.872, "b": 10.059, "c": 10.256, "alpha": 63.74, "beta": 83.35, "gamma": 88.45}, "sites": [["Ag", "2i", 0.17, 0.1909, 0.0054], ["C", "2i", 0.0139, 0.3482, 0.2852], ["C", "2i", 0.0084, 0.7989, 0.4542], ["C", "2i", 0.0444, 0.7769, 0.5918], ["C", "2i", 0.0875, 0.3, 0.5606], ["C", "2i", 0.0746, 0.9213, 0.3268], ["C", "2i", 0.1072, 0.4495, 0.2978], ["C", "2i", 0.1468, 0.425, 0.4353], ["C", "2i", 0.2456, 0.5229, 0.4519], ["C", "2i", 0.3303, 0.5998, 0.4761], ["C", "2i", 0.3451, 0.5007, 0.7751], ["C", "2i", 0.3857, 0.8129, 0.0092], ["C", "2i", 0.3866, 0.1782, 0.3752], ["C", "2i", 0.3942, 0.1263, 0.5246], ["C", "2i", 0.4247, 0.6779, 0.5216], ["C", "2i", 0.4334, 0.6264, 0.6737], ["C", "2i", 0.4717, 0.3026, 0.276], ["C", "2i", 0.4866, 0.1973, 0.5761], ["O", "2i", 0.0927, 0.813, 0.0534], ["O", "2i", 0.2098, 0.8272, 0.8186], ["O", "2i", 0.226, 0.0419, 0.8692], ["N", "2i", 0.1306, 0.0208, 0.2239], ["N", "2i", 0.2732, 0.398, 0.8589], ["H", "2i", 0.0161, 0.6336, 0.8208], ["H", "2i", 0.1152, 0.2797, 0.6677], ["H", "2i", 0.1188, 0.8542, 0.6023], ["H", "2i", 0.1494, 0.5487, 0.202], ["H", "2i", 0.3139, 0.1227, 0.3356], ["H", "2i", 0.3276, 0.0294, 0.6032], ["H", "2i", 0.4662, 0.3454, 0.1596], ["H", "2i", 0.4888, 0.1573, 0.6925], ["S", "2i", 0.2079, 0.8815, 0.9279], ["F", "2i", 0.39, 0.6646, 0.0624], ["F", "2i", 0.3991, 0.8483, 0.1183], ["F", "2i", 0.5061, 0.8714, 0.9083]], "relaxed_in": "r²SCAN+rVV10", "starting_structure": "a measured one from the Crystallography Open Database"}, "ground_state": {"method": "r²SCAN+rVV10", "program": "our DFT code", "energy_above_hull_meV_per_atom": 387, "magnetic_order": "none"}, "notes_on_the_results": {"notes": ["What a shell has below the lowest energy that is counted, as in the 2s bands of N, O and F, is left out, so its count can be short. That limit may run through a band here, so the marks and centres of C 2p, H 1s, S 3p and F 2p may depend on it.", "The remaining notes are on the crystal's structure and ground state.", "Its volume ends 6% smaller than in the measured structure from which it began. The calculation leaves out thermal and zero-point expansion."]}, "run_times": {"this_property": ["Our DFT code, r²SCAN+rVV10 single point with density of states (70 atoms, 3×3×3 k-mesh, 252-point k-mesh for the density of states): 6.6 min on 16 vCPUs (Intel Xeon)."]}}